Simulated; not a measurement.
{"material": "amorphous Al₀.₈Y₀.₂O₁.₂₉N₀.₁₄ on AlGaAs₂", "family": "amorphous insulators on silicon, germanium and other cubic channels", "design": {"channel": "AlGaAs2", "host": "Al", "guest": "Y", "share": 0.2, "nitrogen": 0.1}, "what": "one periodic stack of amorphous Al₀.₈Y₀.₂O₁.₂₉N₀.₁₄ and AlGaAs₂(001), with two interfaces", "formula": "Al72Ga24Y12As40N10O87", "method": "A stack is periodic, with two abrupt interfaces on AlGaAs₂(001), and has no native oxide, interlayer, hydrogen or fixed charge. Both of the channel's faces end in Al and Ga. The insulator has just enough extra anions to take the electrons of the faces' cut bonds. The channel is an unstrained, ordered cell of eight atoms, and not a random alloy. The insulator was melted and quenched between the faces by the learned potential PET-MAD, with every mass set to 25 u, under restraints that keep the channel whole, its back bonds free of anions, the anions apart and the film unpolarised. Then r²SCAN relaxed it for up to about eight steps at one k-point, with the channel's inner planes held, and lined up the two sides by the potentials at their atoms. The insulator's edges are medians over 6 cells of the glass alone, which PET-MAD quenched and r²SCAN relaxed. They are from PBE0 with 1/ε∞ of exact exchange, in one snapshot of PET-MAD's zero-point and 300 K vibrations. The channel's edges are HSE06's at r²SCAN's lattice, with the valence edge raised as spin–orbit coupling raises r²SCAN's. The code is our DFT code, but for the channel's lattice and spin–orbit shift and the glass's ε∞, which are VASP's.", "check_against_measurements": {"summary": "This method failed its check, against internal photoemission from one group on 12 channels and photoemission from seven groups on silicon. Between channels, a change in the insulator's conduction edge over the channel's valence edge was 0.68 eV off (root mean square), where 0.5 was allowed and predicting no change gives 0.70. A change of insulator was 0.69 eV off for electrons, against 0.64, and 0.87 for holes, against 0.92. Without silica, both were about twice as far off as predicting no change. Against internal photoemission, the conduction edges of insulators other than silica lay 0.5 eV too low on silicon, on average, and 0.5 eV too high on germanium. Barriers for holes were 0.7 eV too high on average, and Al₂O₃'s and HfO₂'s on silicon 0.9 to 2.3 eV too high. Nine of the alloy channels weren't compared, SiGe among them. The channel's gap, which the barrier for electrons subtracts, is unchecked, as are the density, the permittivity and the bonds.", "properties": {}}, "caveats": ["The potential feels no long-range field, and it sets where the ions near the interface end up, and so the interface's dipole. Melting eight pairs again in r²SCAN moved their mean barriers by up to 0.7 eV, and the standard errors leave that out.", "A stack has a gap if r²SCAN gives it over 0.3 eV at its one k-point. The others are averaged in, and the mean is unsound if they are the majority.", "By our own rule, a cell is partly crystallised if its cations' strongest Bragg peak is over half a perfect crystal's. Glassy ones have 0.15 to 0.4 of it, and some lie between.", "The hybrid's gaps of these glasses can miss those of real films by about 2 eV either way. Silica's is 9.9 eV against a measured 8.9 (Afanas'ev and Stesmans, 2000)."], "this_stack": {"electron_barrier_ev": 1.007, "hole_barrier_ev": 3.349, "r2scan_gap_at_one_k_point_ev": 2.004}, "mean_of_all_stacks": {"electron_barrier_ev": 1.292, "hole_barrier_ev": 3.066, "percent_with_a_gap": 100.0}, "partly_crystallised": false, "strongest_bragg_peak_of_the_cations": 0.147, "mean_atom_of_the_channel_faces": {"bonds_to_insulator_anions": 2.0, "bonds_to_insulator_cations": 0.375, "bonds_along_the_face": 0.0, "share_with_under_four_bonds": 0.062}, "largest_force_left_ev_angstrom": 0.071, "quench_ps": 13.8, "structure_from_learned_potential": {"lattice_angstrom": [[11.347, 0.0, 0.0], [0.0, 11.347, 0.0], [0.0, 0.0, 31.62]], "sites_fractional": [["Al", 0.0022, 0.0482, 0.4477], ["Ga", 0.2219, 0.2434, 0.4488], ["Al", 0.0681, 0.5242, 0.4579], ["Ga", 0.2414, 0.7388, 0.4535], ["Al", 0.5222, 0.0279, 0.4482], ["Ga", 0.7317, 0.2441, 0.4447], ["Al", 0.5398, 0.5269, 0.4672], ["Ga", 0.7486, 0.7458, 0.4444], ["As", 0.1307, 0.3865, 0.4021], ["As", 0.3696, 0.1272, 0.4064], ["As", 0.1247, 0.8893, 0.4107], ["As", 0.3862, 0.63, 0.4081], ["As", 0.6171, 0.3908, 0.4065], ["As", 0.8681, 0.1354, 0.3989], ["As", 0.6253, 0.8812, 0.404], ["As", 0.8949, 0.6213, 0.4099], ["Al", 0.0031, 0.2584, 0.358], ["Ga", 0.2511, 0.9978, 0.3606], ["Al", 0.0046, 0.756, 0.3623], ["Ga", 0.2637, 0.5117, 0.3599], ["Al", 0.4989, 0.2558, 0.361], ["Ga", 0.7496, 0.9995, 0.3572], ["Al", 0.4978, 0.7505, 0.3599], ["Ga", 0.756, 0.5028, 0.3617], ["As", 0.1246, 0.125, 0.314], ["As", 0.3754, 0.375, 0.314], ["As", 0.1246, 0.625, 0.314], ["As", 0.3754, 0.875, 0.314], ["As", 0.6246, 0.125, 0.314], ["As", 0.8754, 0.375, 0.314], ["As", 0.6246, 0.625, 0.314], ["As", 0.8754, 0.875, 0.314], ["Al", 0.0, 0.0, 0.2691], ["Ga", 0.25, 0.25, 0.2691], ["Al", 0.0, 0.5, 0.2691], ["Ga", 0.25, 0.75, 0.2691], ["Al", 0.5, 0.0, 0.2691], ["Ga", 0.75, 0.25, 0.2691], ["Al", 0.5, 0.5, 0.2691], ["Ga", 0.75, 0.75, 0.2691], ["As", 0.1246, 0.375, 0.2243], ["As", 0.3754, 0.125, 0.2243], ["As", 0.1246, 0.875, 0.2243], ["As", 0.3754, 0.625, 0.2243], ["As", 0.6246, 0.375, 0.2243], ["As", 0.8754, 0.125, 0.2243], ["As", 0.6246, 0.875, 0.2243], ["As", 0.8754, 0.625, 0.2243], ["Al", 0.0, 0.25, 0.1794], ["Ga", 0.25, 0.0, 0.1794], ["Al", 0.0, 0.75, 0.1794], ["Ga", 0.25, 0.5, 0.1794], ["Al", 0.5, 0.25, 0.1794], ["Ga", 0.75, 0.0, 0.1794], ["Al", 0.5, 0.75, 0.1794], ["Ga", 0.75, 0.5, 0.1794], ["As", 0.1246, 0.125, 0.1346], ["As", 0.3754, 0.375, 0.1346], ["As", 0.1246, 0.625, 0.1346], ["As", 0.3754, 0.875, 0.1346], ["As", 0.6246, 0.125, 0.1346], ["As", 0.8754, 0.375, 0.1346], ["As", 0.6246, 0.625, 0.1346], ["As", 0.8754, 0.875, 0.1346], ["Al", 0.0013, 0.0002, 0.087], ["Ga", 0.2489, 0.2477, 0.0885], ["Al", 0.0024, 0.4941, 0.0885], ["Ga", 0.2517, 0.7481, 0.0936], ["Al", 0.5092, 0.9923, 0.0902], ["Ga", 0.7529, 0.25, 0.0865], ["Al", 0.506, 0.4904, 0.0902], ["Ga", 0.7551, 0.7497, 0.0888], ["As", 0.1309, 0.3746, 0.0406], ["As", 0.3784, 0.1117, 0.0468], ["As", 0.1268, 0.859, 0.0468], ["As", 0.3901, 0.6343, 0.0528], ["As", 0.6143, 0.3612, 0.0389], ["As", 0.8863, 0.1347, 0.0384], ["As", 0.6374, 0.8777, 0.0427], ["As", 0.872, 0.6153, 0.0431], ["Al", 0.9883, 0.2805, 0.9884], ["Ga", 0.2837, 0.9529, 0.0073], ["Al", 0.0308, 0.709, 0.0011], ["Ga", 0.2648, 0.5226, 0.0084], ["Al", 0.5054, 0.2008, 0.9945], ["Ga", 0.741, 0.0248, 0.9963], ["Al", 0.5093, 0.7465, 0.0013], ["Ga", 0.6937, 0.5413, 0.0061], ["O", 0.9366, 0.4206, 0.8776], ["Al", 0.5212, 0.0763, 0.751], ["Al", 0.7357, 0.3989, 0.5266], ["O", 0.9512, 0.8985, 0.5648], ["Y", 0.3747, 0.9803, 0.8217], ["O", 0.0493, 0.7297, 0.7086], ["O", 0.5982, 0.4133, 0.5033], ["Al", 0.0767, 0.9683, 0.8407], ["O", 0.1569, 0.0204, 0.6106], ["Al", 0.8536, 0.2089, 0.6891], ["O", 0.2102, 0.0594, 0.8452], ["O", 0.518, 0.3458, 0.8096], ["O", 0.3698, 0.0953, 0.751], ["Al", 0.7255, 0.8973, 0.8235], ["Al", 0.219, 0.6122, 0.931], ["O", 0.8923, 0.1868, 0.8945], ["Al", 0.6902, 0.4816, 0.7131], ["O", 0.4557, 0.6956, 0.8981], ["O", 0.1567, 0.3527, 0.6309], ["Al", 0.4702, 0.8531, 0.6882], ["O", 0.639, 0.6454, 0.4752], ["O", 0.4032, 0.7886, 0.8125], ["Al", 0.0556, 0.0596, 0.6519], ["Al", 0.9227, 0.0403, 0.7663], ["N", 0.5715, 0.9652, 0.7121], ["Al", 0.0354, 0.5279, 0.8569], ["O", 0.2074, 0.2549, 0.7788], ["Y", 0.4031, 0.3108, 0.7486], ["Al", 0.7028, 0.6822, 0.5251], ["O", 0.3439, 0.2959, 0.8772], ["Al", 0.2417, 0.4069, 0.8617], ["O", 0.0252, 0.4835, 0.7137], ["O", 0.0908, 0.241, 0.9476], ["Y", 0.4158, 0.3592, 0.529], ["N", 0.5892, 0.627, 0.9742], ["O", 0.7866, 0.8158, 0.6974], ["O", 0.8272, 0.7256, 0.6193], ["Al", 0.4792, 0.3047, 0.9042], ["O", 0.5442, 0.0866, 0.8059], ["O", 0.4044, 0.9053, 0.5844], ["O", 0.9888, 0.92, 0.7408], ["Al", 0.3326, 0.7706, 0.764], ["Y", 0.0648, 0.5712, 0.5511], ["Al", 0.4997, 0.7741, 0.5932], ["O", 0.5659, 0.2009, 0.7231], ["O", 0.594, 0.2072, 0.8817], ["N", 0.555, 0.446, 0.8976], ["O", 0.3467, 0.9425, 0.6714], ["O", 0.1623, 0.5038, 0.8971], ["O", 0.9696, 0.6003, 0.8052], ["O", 0.6251, 0.1338, 0.469], ["O", 0.4008, 0.8394, 0.9769], ["Al", 0.708, 0.6601, 0.7923], ["Al", 0.9534, 0.7341, 0.8314], ["Al", 0.9581, 0.8092, 0.6087], ["N", 0.9196, 0.1754, 0.7383], ["O", 0.3552, 0.51, 0.8362], ["Y", 0.7693, 0.3408, 0.8986], ["O", 0.2766, 0.2855, 0.4986], ["Al", 0.6052, 0.223, 0.8245], ["O", 0.3387, 0.7764, 0.5061], ["Y", 0.099, 0.2876, 0.7239], ["Al", 0.9793, 0.2871, 0.5042], ["O", 0.5952, 0.865, 0.8523], ["Al", 0.318, 0.6306, 0.5274], ["O", 0.2082, 0.6809, 0.7736], ["O", 0.7743, 0.554, 0.7565], ["O", 0.7807, 0.9903, 0.941], ["Al", 0.2538, 0.5449, 0.7936], ["N", 0.9576, 0.1972, 0.6431], ["N", 0.0103, 0.9424, 0.8901], ["O", 0.146, 0.4678, 0.8208], ["O", 0.0159, 0.4366, 0.5007], ["N", 0.4081, 0.3712, 0.6051], ["Al", 0.3674, 0.9176, 0.5268], ["O", 0.4066, 0.9666, 0.8916], ["Y", 0.6104, 0.0119, 0.9039], ["Al", 0.7133, 0.7314, 0.6569], ["O", 0.4206, 0.2394, 0.9504], ["Al", 0.6996, 0.8897, 0.7359], ["O", 0.8833, 0.3457, 0.9552], ["O", 0.8028, 0.7569, 0.8247], ["O", 0.7822, 0.5508, 0.5398], ["O", 0.419, 0.7259, 0.7189], ["O", 0.0155, 0.0834, 0.8093], ["O", 0.0619, 0.6935, 0.6079], ["O", 0.2433, 0.528, 0.5651], ["Al", 0.8368, 0.9294, 0.527], ["Y", 0.2458, 0.1551, 0.9167], ["O", 0.3139, 0.5644, 0.6607], ["O", 0.1434, 0.6137, 0.9813], ["O", 0.5607, 0.7849, 0.6476], ["N", 0.7329, 0.0344, 0.5493], ["Y", 0.7962, 0.5162, 0.6086], ["O", 0.9766, 0.9168, 0.6511], ["Al", 0.9397, 0.5124, 0.7606], ["Al", 0.3112, 0.0006, 0.6191], ["Al", 0.9437, 0.8398, 0.6975], ["O", 0.352, 0.1513, 0.6219], ["Al", 0.268, 0.0162, 0.7181], ["O", 0.6446, 0.7837, 0.7693], ["O", 0.8217, 0.3, 0.4938], ["O", 0.9764, 0.7834, 0.9599], ["Al", 0.0484, 0.8027, 0.9135], ["O", 0.7911, 0.7949, 0.5017], ["O", 0.3464, 0.5423, 0.9527], ["Y", 0.1091, 0.578, 0.6638], ["O", 0.9742, 0.4618, 0.606], ["O", 0.406, 0.6553, 0.5824], ["Al", 0.5096, 0.7366, 0.8489], ["O", 0.7117, 0.5772, 0.6684], ["O", 0.7757, 0.3453, 0.712], ["O", 0.9548, 0.3724, 0.7803], ["O", 0.0544, 0.8364, 0.8111], ["N", 0.2457, 0.9016, 0.7566], ["Al", 0.3303, 0.8698, 0.9271], ["O", 0.2469, 0.99, 0.9519], ["O", 0.5352, 0.48, 0.7155], ["O", 0.519, 0.1949, 0.5499], ["O", 0.1265, 0.2718, 0.8666], ["O", 0.3258, 0.4956, 0.7484], ["O", 0.2922, 0.2986, 0.6953], ["Al", 0.6158, 0.1084, 0.6814], ["O", 0.4933, 0.9809, 0.5016], ["Al", 0.109, 0.8106, 0.7572], ["O", 0.2114, 0.7659, 0.916], ["O", 0.5924, 0.164, 0.6313], ["O", 0.4143, 0.5371, 0.5005], ["O", 0.5876, 0.6085, 0.8247], ["O", 0.6069, 0.1028, 0.9733], ["Al", 0.1343, 0.1863, 0.8197], ["O", 0.0102, 0.6786, 0.8786], ["Al", 0.4953, 0.5727, 0.9307], ["O", 0.7787, 0.9719, 0.7749], ["Al", 0.836, 0.2863, 0.7681], ["Al", 0.602, 0.0849, 0.5235], ["O", 0.764, 0.0942, 0.6721], ["O", 0.0061, 0.238, 0.557], ["O", 0.6239, 0.7407, 0.5655], ["Al", 0.0052, 0.2934, 0.9031], ["O", 0.0648, 0.1799, 0.4728], ["O", 0.9424, 0.9944, 0.4933], ["Al", 0.024, 0.3098, 0.6081], ["Al", 0.295, 0.2944, 0.6405], ["Al", 0.4062, 0.5655, 0.7075], ["O", 0.2451, 0.0025, 0.5235], ["Y", 0.7737, 0.1569, 0.6], ["Al", 0.3524, 0.5247, 0.6074], ["N", 0.1575, 0.631, 0.4889], ["O", 0.7463, 0.3452, 0.5794], ["Y", 0.0822, 0.0461, 0.544], ["O", 0.7457, 0.265, 0.8116], ["Al", 0.4811, 0.2246, 0.6023], ["Al", 0.8786, 0.03, 0.8989], ["O", 0.767, 0.005, 0.8602], ["O", 0.1484, 0.0915, 0.6952], ["Al", 0.5084, 0.4762, 0.8411]]}, "structure_after_r2scan": {"lattice_angstrom": [[11.347, 0.0, 0.0], [0.0, 11.347, 0.0], [0.0, 0.0, 31.62]], "sites_fractional": [["Al", 0.0003, 0.0468, 0.447], ["Ga", 0.2195, 0.2424, 0.448], ["Al", 0.0626, 0.5247, 0.4566], ["Ga", 0.237, 0.7397, 0.4531], ["Al", 0.5187, 0.0257, 0.4466], ["Ga", 0.7294, 0.2419, 0.4438], ["Al", 0.5339, 0.5274, 0.4659], ["Ga", 0.7451, 0.7453, 0.4437], ["As", 0.129, 0.3863, 0.4017], ["As", 0.3666, 0.1269, 0.4057], ["As", 0.1233, 0.889, 0.4104], ["As", 0.3832, 0.6294, 0.4083], ["As", 0.616, 0.3891, 0.406], ["As", 0.8665, 0.1346, 0.3985], ["As", 0.6238, 0.8801, 0.4031], ["As", 0.892, 0.6217, 0.4097], ["Al", 0.0024, 0.2578, 0.3579], ["Ga", 0.2498, 0.9973, 0.3597], ["Al", 0.0033, 0.7553, 0.362], ["Ga", 0.2626, 0.5101, 0.3596], ["Al", 0.4984, 0.2546, 0.3605], ["Ga", 0.7492, 0.9989, 0.3568], ["Al", 0.4963, 0.749, 0.3595], ["Ga", 0.7548, 0.5016, 0.3612], ["As", 0.1246, 0.125, 0.314], ["As", 0.3754, 0.375, 0.314], ["As", 0.1246, 0.625, 0.314], ["As", 0.3754, 0.875, 0.314], ["As", 0.6246, 0.125, 0.314], ["As", 0.8754, 0.375, 0.314], ["As", 0.6246, 0.625, 0.314], ["As", 0.8754, 0.875, 0.314], ["Al", 0.0, 0.0, 0.2691], ["Ga", 0.25, 0.25, 0.2691], ["Al", 0.0, 0.5, 0.2691], ["Ga", 0.25, 0.75, 0.2691], ["Al", 0.5, 0.0, 0.2691], ["Ga", 0.75, 0.25, 0.2691], ["Al", 0.5, 0.5, 0.2691], ["Ga", 0.75, 0.75, 0.2691], ["As", 0.1246, 0.375, 0.2243], ["As", 0.3754, 0.125, 0.2243], ["As", 0.1246, 0.875, 0.2243], ["As", 0.3754, 0.625, 0.2243], ["As", 0.6246, 0.375, 0.2243], ["As", 0.8754, 0.125, 0.2243], ["As", 0.6246, 0.875, 0.2243], ["As", 0.8754, 0.625, 0.2243], ["Al", 0.0, 0.25, 0.1794], ["Ga", 0.25, 0.0, 0.1794], ["Al", 0.0, 0.75, 0.1794], ["Ga", 0.25, 0.5, 0.1794], ["Al", 0.5, 0.25, 0.1794], ["Ga", 0.75, 0.0, 0.1794], ["Al", 0.5, 0.75, 0.1794], ["Ga", 0.75, 0.5, 0.1794], ["As", 0.1246, 0.125, 0.1346], ["As", 0.3754, 0.375, 0.1346], ["As", 0.1246, 0.625, 0.1346], ["As", 0.3754, 0.875, 0.1346], ["As", 0.6246, 0.125, 0.1346], ["As", 0.8754, 0.375, 0.1346], ["As", 0.6246, 0.625, 0.1346], ["As", 0.8754, 0.875, 0.1346], ["Al", 0.0007, 0.9996, 0.0866], ["Ga", 0.2483, 0.2468, 0.0884], ["Al", 0.0004, 0.4948, 0.0883], ["Ga", 0.2491, 0.7501, 0.0932], ["Al", 0.5063, 0.9938, 0.0894], ["Ga", 0.7519, 0.2494, 0.0862], ["Al", 0.5042, 0.4913, 0.0898], ["Ga", 0.7537, 0.7499, 0.0888], ["As", 0.1285, 0.3723, 0.0405], ["As", 0.3708, 0.1072, 0.0452], ["As", 0.1224, 0.8563, 0.0451], ["As", 0.3857, 0.634, 0.0523], ["As", 0.6103, 0.3585, 0.0379], ["As", 0.8829, 0.1315, 0.0377], ["As", 0.634, 0.8759, 0.0422], ["As", 0.8667, 0.6134, 0.0428], ["Al", 0.9901, 0.2725, 0.9886], ["Ga", 0.2802, 0.9456, 0.0041], ["Al", 0.0247, 0.7043, 0.0003], ["Ga", 0.2606, 0.5206, 0.0079], ["Al", 0.4991, 0.1964, 0.9935], ["Ga", 0.7358, 0.0212, 0.9953], ["Al", 0.505, 0.744, 0.0008], ["Ga", 0.6876, 0.5399, 0.0052], ["O", 0.9273, 0.4113, 0.8747], ["Al", 0.512, 0.0709, 0.7495], ["Al", 0.7315, 0.3973, 0.5249], ["O", 0.944, 0.8982, 0.5644], ["Y", 0.3612, 0.9769, 0.8187], ["O", 0.041, 0.7234, 0.7073], ["O", 0.5941, 0.4129, 0.5016], ["Al", 0.0654, 0.9594, 0.8389], ["O", 0.1492, 0.0156, 0.6099], ["Al", 0.8442, 0.2035, 0.6874], ["O", 0.1976, 0.051, 0.844], ["O", 0.5101, 0.3414, 0.8083], ["O", 0.3607, 0.0899, 0.7496], ["Al", 0.7206, 0.8928, 0.8236], ["Al", 0.2083, 0.6023, 0.93], ["O", 0.8886, 0.1778, 0.8936], ["Al", 0.6805, 0.4762, 0.7114], ["O", 0.444, 0.6993, 0.8986], ["O", 0.1486, 0.3508, 0.6301], ["Al", 0.4614, 0.8478, 0.6867], ["O", 0.6355, 0.6443, 0.4736], ["O", 0.3956, 0.7849, 0.8112], ["Al", 0.0472, 0.0548, 0.6508], ["Al", 0.9119, 0.0332, 0.765], ["N", 0.5626, 0.96, 0.7108], ["Al", 0.0259, 0.5194, 0.855], ["O", 0.1953, 0.2467, 0.7787], ["Y", 0.3955, 0.3058, 0.7472], ["Al", 0.6986, 0.6793, 0.5238], ["O", 0.3363, 0.288, 0.8754], ["Al", 0.2314, 0.3972, 0.8605], ["O", 0.0151, 0.4778, 0.7119], ["O", 0.0907, 0.228, 0.948], ["Y", 0.4122, 0.3597, 0.528], ["N", 0.5828, 0.6251, 0.9733], ["O", 0.7785, 0.811, 0.696], ["O", 0.8213, 0.7216, 0.6184], ["Al", 0.4706, 0.3003, 0.9032], ["O", 0.5338, 0.0826, 0.8045], ["O", 0.3988, 0.9026, 0.5831], ["O", 0.98, 0.914, 0.7398], ["Al", 0.3248, 0.764, 0.7628], ["Y", 0.0562, 0.5695, 0.5495], ["Al", 0.4932, 0.77, 0.5919], ["O", 0.5567, 0.1954, 0.7216], ["O", 0.5858, 0.2028, 0.8805], ["N", 0.5433, 0.4435, 0.8966], ["O", 0.3391, 0.9393, 0.6698], ["O", 0.1519, 0.4925, 0.8965], ["O", 0.9599, 0.5924, 0.8036], ["O", 0.6213, 0.1312, 0.4672], ["O", 0.3973, 0.8352, 0.9756], ["Al", 0.6962, 0.6541, 0.7908], ["Al", 0.9446, 0.7267, 0.83], ["Al", 0.9511, 0.8066, 0.6076], ["N", 0.9075, 0.1681, 0.737], ["O", 0.3452, 0.5035, 0.8351], ["Y", 0.765, 0.3281, 0.8941], ["O", 0.2727, 0.2876, 0.4976], ["Al", 0.5954, 0.2176, 0.8234], ["O", 0.332, 0.7755, 0.5054], ["Y", 0.0896, 0.2815, 0.7235], ["Al", 0.9763, 0.2857, 0.5027], ["O", 0.592, 0.8565, 0.8515], ["Al", 0.3092, 0.6286, 0.526], ["O", 0.2007, 0.6743, 0.7726], ["O", 0.7635, 0.5464, 0.7555], ["O", 0.7728, 0.9837, 0.94], ["Al", 0.2447, 0.5382, 0.7925], ["N", 0.9496, 0.1929, 0.6416], ["N", 0.9964, 0.9287, 0.8873], ["O", 0.137, 0.4605, 0.8195], ["O", 0.0113, 0.4353, 0.4989], ["N", 0.401, 0.3684, 0.6042], ["Al", 0.3624, 0.9169, 0.5256], ["O", 0.3999, 0.9574, 0.8885], ["Y", 0.6015, 0.0058, 0.9031], ["Al", 0.706, 0.7273, 0.6554], ["O", 0.4143, 0.2315, 0.9489], ["Al", 0.6891, 0.8812, 0.7347], ["O", 0.893, 0.3377, 0.9518], ["O", 0.7943, 0.7512, 0.8218], ["O", 0.7797, 0.5483, 0.5383], ["O", 0.4083, 0.7201, 0.7167], ["O", 0.0027, 0.0758, 0.8086], ["O", 0.0545, 0.691, 0.6061], ["O", 0.2343, 0.5266, 0.5642], ["Al", 0.8325, 0.9281, 0.5257], ["Y", 0.2411, 0.145, 0.9156], ["O", 0.3041, 0.5578, 0.6595], ["O", 0.1365, 0.6071, 0.981], ["O", 0.5533, 0.7805, 0.6463], ["N", 0.727, 0.0323, 0.5475], ["Y", 0.7868, 0.5129, 0.6071], ["O", 0.9696, 0.9119, 0.6505], ["Al", 0.9295, 0.5061, 0.7588], ["Al", 0.3034, 0.9969, 0.6175], ["Al", 0.9355, 0.8337, 0.6965], ["O", 0.3416, 0.1484, 0.6197], ["Al", 0.259, 0.0106, 0.7166], ["O", 0.6314, 0.7705, 0.7649], ["O", 0.8183, 0.298, 0.4927], ["O", 0.9689, 0.774, 0.9583], ["Al", 0.0404, 0.7929, 0.9119], ["O", 0.7869, 0.793, 0.501], ["O", 0.3386, 0.5382, 0.9519], ["Y", 0.0991, 0.5699, 0.6613], ["O", 0.9662, 0.4592, 0.6052], ["O", 0.398, 0.6526, 0.5817], ["Al", 0.5, 0.7338, 0.8484], ["O", 0.7036, 0.5731, 0.6673], ["O", 0.7656, 0.3397, 0.7103], ["O", 0.9447, 0.3656, 0.778], ["O", 0.047, 0.8272, 0.8093], ["N", 0.238, 0.8949, 0.7548], ["Al", 0.3289, 0.8543, 0.9239], ["O", 0.2416, 0.9768, 0.9485], ["O", 0.5253, 0.4732, 0.7136], ["O", 0.5136, 0.1929, 0.5483], ["O", 0.1172, 0.2644, 0.8667], ["O", 0.3175, 0.4896, 0.7473], ["O", 0.2836, 0.2922, 0.6943], ["Al", 0.6064, 0.103, 0.6798], ["O", 0.4877, 0.9792, 0.4998], ["Al", 0.1014, 0.8037, 0.7555], ["O", 0.2031, 0.7552, 0.9143], ["O", 0.5809, 0.159, 0.63], ["O", 0.4097, 0.5374, 0.5], ["O", 0.5773, 0.6048, 0.8246], ["O", 0.6025, 0.1003, 0.9725], ["Al", 0.1205, 0.1794, 0.8197], ["O", 0.0015, 0.6688, 0.8769], ["Al", 0.4864, 0.5706, 0.93], ["O", 0.7678, 0.9631, 0.774], ["Al", 0.825, 0.28, 0.7667], ["Al", 0.5963, 0.0834, 0.5216], ["O", 0.7544, 0.0897, 0.67], ["O", 0.003, 0.2376, 0.5556], ["O", 0.6178, 0.7318, 0.565], ["Al", 0.9982, 0.2887, 0.9055], ["O", 0.0624, 0.1783, 0.472], ["O", 0.9397, 0.9922, 0.4924], ["Al", 0.0164, 0.3071, 0.607], ["Al", 0.2869, 0.2918, 0.6395], ["Al", 0.3965, 0.5596, 0.706], ["O", 0.2407, 0.0031, 0.5234], ["Y", 0.7622, 0.1535, 0.5985], ["Al", 0.3439, 0.5219, 0.6061], ["N", 0.1537, 0.6294, 0.4879], ["O", 0.7382, 0.3429, 0.5778], ["Y", 0.0765, 0.0446, 0.5434], ["O", 0.7374, 0.2614, 0.8117], ["Al", 0.4711, 0.2206, 0.6005], ["Al", 0.8704, 0.022, 0.8979], ["O", 0.7571, 0.0032, 0.8594], ["O", 0.1383, 0.086, 0.6947], ["Al", 0.4986, 0.4713, 0.8402]]}, "definitions": "The barrier for holes is the channel's valence edge less the insulator's, and that for electrons is the insulator's conduction edge less the channel's. By our own rule, the glass's valence edge passes over one filled level for every 20 anions, which in oxides usually puts it 0.2 to 0.7 eV under the highest, and with nitrogen can put it further. Its conduction edge passes over up to as many empty levels that are spread over fewer than ten atoms.", "run_times": ["r²SCAN and HSE06 on the channel's crystal in our DFT code (8 atoms): 41 s on 16 vCPUs (AMD EPYC).", "melt, quench and vibrations of the glass with PET-MAD, 6 runs (119 atoms): 2,649 to 3,465 s each on 4 vCPUs (AMD EPYC).", "r²SCAN relaxation of the glass in our DFT code, 6 runs (119 atoms): 105 to 296 s each on 16 vCPUs (AMD EPYC, Intel Xeon).", "levels of the glass in our DFT code, once with HSE06 and twice with dielectric-dependent PBE0, 6 runs (119 atoms): 175 to 276 s each on 16 vCPUs (AMD EPYC, Intel Xeon).", "melt and quench of the insulator on the channel with PET-MAD, 10 runs (245 atoms): 1,083 to 1,680 s each on 16 vCPUs (AMD EPYC).", "r²SCAN relaxation of the stack in our DFT code, 10 runs (245 atoms): 152 to 309 s each on 16 vCPUs (AMD EPYC, Intel Xeon)."]}